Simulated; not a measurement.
{"formula": "BaPtZn2Ge", "space_group": "I4mm", "property": "electric field gradients and quadrupole couplings", "method": {"name": "r²SCAN", "program": "dft", "known_error": "These runs use's own PAW data, which differ from the ground state's."}, "notes": ["The gradients are for atoms at rest. Vzz is the tensor's principal value of largest size. A coupling is the size of eQVzz/h, for the isotope's tabulated quadrupole moment Q (Stone, IAEA, INDC(NDS)-0833, 2021).", "Spin–orbit coupling is left out, which can move the gradients at and beside Pt. In our tests it moved some heavy elements' by next to nothing, and Bi's in Bi₂Se₃ by over half.", "We haven't compared a gradient at Pt with measurement, so the known error doesn't cover it."], "caution": "Some of these results are doubtful; see the notes after them.", "values": {"sites": {"Ba": {"Vzz_1e21_V_per_m2": 6.19, "asymmetry": 0.0, "isotope": "137Ba", "quadrupole_coupling_size_MHz": 35.3, "highest_NQR_line_MHz": 17.6}, "Pt": {"Vzz_1e21_V_per_m2": -14.7, "asymmetry": 0.0, "Vzz_axis": "along c (towards a neighbouring Ge)"}, "Zn": {"Vzz_1e21_V_per_m2": -1.63, "asymmetry": 0.91, "isotope": "67Zn", "quadrupole_coupling_size_MHz": 4.82, "highest_NQR_line_MHz": 1.29}, "Ge": {"Vzz_1e21_V_per_m2": 3.88, "asymmetry": 0.0, "isotope": "73Ge", "quadrupole_coupling_size_MHz": 18.4, "highest_NQR_line_MHz": 3.07}}}, "structure": {"cell": {"a": 4.476, "c": 10.562}, "sites": [["Ba", "2a", 0, 0, 0], ["Pt", "2a", 0, 0, 0.3783], ["Zn", "4b", 0, 0.5, 0.2501], ["Ge", "2a", 0, 0, 0.6191]], "relaxed_in": "r²SCAN", "starting_structure": "a calculated one from the Open Quantum Materials Database"}, "ground_state": {"method": "r²SCAN", "program": "dft", "energy_above_hull_meV_per_atom": 76, "magnetic_order": "none"}, "notes_on_the_results": {"notes": ["By Löwdin's projections in the DFT code, Pt's d orbitals hold 9.26 electrons, and dxy + dx²−y² − (dxz + dyz)/2 − dz² is +0.06, with z along the axis of Vzz. These counts move charge from anions to cations, so they compare only between sites with like neighbours, and to about 0.03 electron. A positive imbalance makes Vzz more positive, but uneven p orbitals, which aren't counted, often outweigh it.", "The gradient at Pt is what is left of large parts that cancel.", "At Ba, Zn and Ge, a coarser mesh of k-points may change the gradient by up to a quarter, or by 0.04 × 10²¹ V/m² where it is small.", "Where the asymmetry is near 1, Vzz's sign and axis say little."]}, "run_times": {"this_property": ["r²SCAN single point with electric field gradients (5 atoms, 3,888 k-points): 19 s on 4 vCPUs (AMD EPYC).", "r²SCAN single point with electric field gradients on a coarser k-mesh as a check (5 atoms, 1,728 k-points): 30 s on 4 vCPUs (Intel Xeon).", "r²SCAN single point (5 atoms, 864 k-points): 21 s on 4 vCPUs (AMD EPYC).", "Together these used 4.7 vCPU-minutes."]}}